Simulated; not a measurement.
{"subject": "A step of wet etching: the Si–O bond of SiF₃–OHf(OH)₃, attacked in water by water, helped by H₃PO₄, with 3 further water molecules", "context": "The cluster is a free molecule that stands for one site of a silicate of Hf, with no lattice to hold it. A metal starts with at most four neighbours here, fewer than it has in many solids, and so may react far more easily than its film. Its levels include its uptake of water, which is taken to be fast, so they aren't like for like with a nonmetal's. It can take up only the case's own few waters, which it shares with any second metal, so it may still have too few. The etchant is met in hot phosphoric acid. Clusters and etchants are crossed systematically, so this needn't be a workable etch, and one step's rate isn't a film's etch rate.", "cluster_smiles": "[OH][Hf]([OH])([OH])[O:2][Si:1](F)(F)F", "etchant_smiles": "[OH2:3].OP(O)(O)=O", "numbered_atoms": "1 is the centre, 2 leaves it, and 3 or an atom like it attacks. Protons on N, O, S and halogens are free to move, so the names are of the starting forms.", "total_charge": 0, "method": {"search": "A learned potential (OrbMol-v2), with a correction for the solvent that we fitted to DFT, searched at random for the complexes, intermediates and saddles, with protons passing directly or by way of the other molecules. It kept only paths on which the named etchant breaks the named bond, though a water may bind the centre too, and which leave the cluster's other bonds whole. So an attack by another of the molecules, on another bond or on a capping group may be faster. It also left out structures with a further bridge to a metal, which can be much lower. Most of that search ran on a quicker network that we taught to copy the potential, which then refined the lowest. A second search tried more of the waters on each metal, and other ways of sharing them and their protons, at the minima and saddles of the likelier paths, and a third did so again at those that then seemed to decide the barrier. DFT converged those that seemed clearly lower, and ωB97M-V chose among them. B3LYP-D4 binds each of a metal's ligands about 10 kJ/mol more weakly than ωB97M-V. That, and its liking for H₃O⁺, were then allowed for in choosing those forms, the paths and the side wells. All structures are closed shells, so no path by way of radicals, or of the solid's own electrons and holes, was searched.", "structures_and_vibrations": "B3LYP-D4 in PySCF, in a C-PCM continuum of water with SMD's radii (but at least 2 Å for metals), then converged the lowest candidates, followed each saddle downhill to both its ends by relaxations in short steps, and gave the vibrations, by differences of its forces. Its basis is def2-SVP on H to F, and def2-TZVP on heavier atoms without the main groups' f functions, with diffuse functions on N, chalcogens and halogens. Every structure, vibration and energy here is from DFT or beyond. ", "energies": "Final energies are single points by PySCF, in the def2-TZVPD basis with density fitting, in SMD's continuum of water at 25 °C, with SMD18's radii for Br and I and at least 2 Å for each metal. Elements past Kr have def2's scalar-relativistic core potentials, and there is no other relativity, no spin–orbit coupling and no counterpoise correction. The second continuum is C-PCM, with 1.2 times the van der Waals radii (1.32 Å for H, and at least 2.4 Å for metals) and no surface tensions. The values in a vacuum are on the same structures. There most ions with two or more negative charges don't bind their last electrons, which only the basis holds in. CCSD(T) is a composite estimate of its basis limit in a vacuum, with ωB97M-V's solvation energy added: Hartree–Fock in quadruple zeta, MP2's correlation extrapolated from triple and quadruple zeta (both by PySCF), and Psi4's DLPNO-CCSD(T) less its local MP2 in triple zeta, with its normal cut-offs, but for a tight one on pairs and looser ones on triples. The bases are jun-cc-pV(n+d)Z for H, B to F and Al to Cl, cc-pwCVnZ for the d block, and aug-cc-pwCVnZ less its highest diffuse shell for the heavier p block, with core potentials from Cu on. The d block's outer cores and the heavier p block's d shells are correlated, and other cores are frozen. On 14 small reactions of ours, the local approximation was 0.014 eV (0.6% of their mean size) from canonical CCSD(T) on average, and at most 0.04 eV (3%), and bound every complex a little too weakly.", "charges_and_bond_orders": "Charges, Wiberg's bond orders (both in intrinsic atomic orbitals) and frontier levels are ωB97M-V's in SMD. Atoms are numbered by their lines in that point's own structure, and angles are in degrees.", "free_energies": "A free energy adds to each method's energy the zero-point and thermal terms of a rigid rotor and harmonic oscillator, with Grimme's free-rotor entropy for soft modes, at 1 mol/L. Each state is the lowest arrangement that was found for it, with no symmetry number or entropy of conformers, so values are for one bond. Changes of conformer and of hydrogen bonds, the moves of protons away from an intermediate's centre or within the reactants' and products' complexes, and a metal's uptake of water are all taken to be fast.", "barriers_and_rates": "The barrier is the largest rise in free energy along the path, from the separate reactants, their complex, or any intermediate that is reached before that rise's top. B3LYP-D4, with estimated thermal terms, judges which minima off the path are so reached. But where such a minimum seemed deep enough to raise the barrier, and its way in lay within about 30 kJ/mol of that top, ωB97M-V at 25 °C settles it for all methods. Every method's barrier is along the path that is lowest by ωB97M-V, which needn't be its own lowest. Rates are Eyring's, with no tunnelling or recrossing. The continuum is that of pure water at 25 °C at every temperature, which is a rough stand-in for a hot or concentrated bath, and its own entropy is counted in the energy. Bringing molecules together costs a gas's entropy here, so a barrier from the separate reactants probably grows too fast with temperature, by roughly 15 kJ/mol in 100 K, and these rates give no reliable activation energy."}, "known_errors": "These calculations missed their check against measurements, in every method. On 31 measured rates of molecules in water, ωB97M-V's barriers are 13 kJ/mol (17%) off on average, which is over a hundredfold in rate. It orders 49 of 53 clearly different pairs of molecules' rates rightly, but its differences are about as far off as the measured ones are large. Against 19 etch rates of Si, Ge and their compounds, each taken as one site's barrier, it's 27 kJ/mol (30%) off, and orders only 16 of 21 clear pairs rightly, so it doesn't predict selectivities. Its 22 activation energies are 30 kJ/mol (51%) too low on average. No molecule tested an oxidation, fluoride's attack on Si, or any bond of Si or Ge but Si–O, and nothing tested HfO₂, ZrO₂, a low-k film or any III–V compound but AlN. For Si–O bonds, ωB97M-V's barriers are 13 kJ/mol (19%) too high on average for four methylsiloxanes with H₃O⁺ and OH⁻, but 30 (30%) too low against six etch rates of silica. Water's own path also runs in such a bath, so a barrier above water's doesn't mean that this etchant slows the step. In our own tests, three new searches in place of the one, with an earlier and less thorough way of following them up, moved 102 barriers by 4 kJ/mol (6%) on average, 13 of them by over 10, and by at most 26. Converging and vibrating the structures again in a triple-zeta basis on every atom moved 21 smaller cases' barriers by 1.2 kJ/mol (1.4%) on average, and by at most 4. The forces leave out the grid's response. Adding it, on a finer grid, moved 34 structures' free energies by 0.3 kJ/mol on average (0.4% of a typical barrier), and by at most 3.", "separate_reactants": {"about": "The zero of every level is the cluster alone at 1 mol/L, and the etchant together with its waters at 1 mol/L, each in the continuum. Its metal has taken up no more water there, so the other levels include any that it then binds.", "cluster": {"centre": "Si6", "centre's_charge": 2.12, "centre's_neighbours": [{"atoms": "Si6–O5", "group": "O(Hf), which leaves", "length_ang": 1.564, "bond_order": 0.89, "charge": -0.98, "hydrogen_bonds_accepted": 0}, {"atoms": "Si6–F7", "group": "F", "length_ang": 1.594, "bond_order": 0.64, "charge": -0.58, "hydrogen_bonds_accepted": 0, "angle_from_the_leaving_atom": 113}, {"atoms": "Si6–F8", "group": "F", "length_ang": 1.594, "bond_order": 0.64, "charge": -0.58, "hydrogen_bonds_accepted": 0, "angle_from_the_leaving_atom": 113}, {"atoms": "Si6–F9", "group": "F", "length_ang": 1.594, "bond_order": 0.64, "charge": -0.58, "hydrogen_bonds_accepted": 0, "angle_from_the_leaving_atom": 113}], "highest_filled_eV": -11.536, "lowest_empty_eV": 0.482, "imaginary_modes_counted_as_real_per_cm": ["28i"]}, "etchant_with_its_waters": {"molecules": "H₃PO₄ + 4 H₂O", "highest_filled_eV": -11.133}}, "mechanism": "associative: the centre takes a new group, and the bond breaks afterwards", "lowest_path_found": [{"point": "the reactants' complex", "molecules": "HfSiH₈O₆F₃⁺ + H₂PO₄⁻ + 2 H₂O", "free_energy_at_25_C_kJ_per_mol": {"ωB97M-V": -51.5, "PBE0-D3(BJ)": -37.0, "r²SCAN-D4": -48.0, "LC-ωPBE-D3(BJ)": -49.1, "ωB97M-V in C-PCM": -53.2}, "energy_without_thermal_terms_by_ωB97M-V_kJ_per_mol": -136.4, "centre": "Si6", "centre's_charge": 2.1, "centre's_neighbours": [{"atoms": "Si6–O5", "group": "O(Hf), which leaves", "length_ang": 1.565, "bond_order": 0.89, "charge": -0.96, "hydrogen_bonds_accepted": 0}, {"atoms": "Si6–F7", "group": "F", "length_ang": 1.592, "bond_order": 0.64, "charge": -0.57, "hydrogen_bonds_accepted": 0, "angle_from_the_leaving_atom": 115}, {"atoms": "Si6–F8", "group": "F", "length_ang": 1.594, "bond_order": 0.64, "charge": -0.58, "hydrogen_bonds_accepted": 0, "angle_from_the_leaving_atom": 114}, {"atoms": "Si6–F9", "group": "F", "length_ang": 1.598, "bond_order": 0.64, "charge": -0.58, "hydrogen_bonds_accepted": 0, "angle_from_the_leaving_atom": 112}]}, {"point": "saddle 1", "what": "Between the two ends of its descents, Si6–O16 forms, H19 moves from O13 to O10 and H26 moves from O16 to O14.", "unstable_mode_per_cm": "630i", "that_mode_mostly_changes": ["O16–H26", "O14–H26"], "free_energy_at_25_C_kJ_per_mol": {"ωB97M-V": -37.5, "PBE0-D3(BJ)": -18.1, "r²SCAN-D4": -40.1, "LC-ωPBE-D3(BJ)": -36.7, "ωB97M-V in C-PCM": -48.3}, "energy_without_thermal_terms_by_ωB97M-V_kJ_per_mol": -120.5, "centre": "Si6", "centre's_charge": 2.0, "centre's_neighbours": [{"atoms": "Si6–O5", "group": "O(Hf), which leaves", "length_ang": 1.608, "bond_order": 0.79, "charge": -0.96, "hydrogen_bonds_accepted": 0}, {"atoms": "Si6–F7", "group": "F", "length_ang": 1.638, "bond_order": 0.59, "charge": -0.6, "hydrogen_bonds_accepted": 0, "angle_from_the_leaving_atom": 123}, {"atoms": "Si6–F8", "group": "F", "length_ang": 1.685, "bond_order": 0.54, "charge": -0.64, "hydrogen_bonds_accepted": 0, "angle_from_the_leaving_atom": 96}, {"atoms": "Si6–F9", "group": "F", "length_ang": 1.636, "bond_order": 0.59, "charge": -0.6, "hydrogen_bonds_accepted": 0, "angle_from_the_leaving_atom": 121}, {"atoms": "Si6–O16", "group": "OH", "length_ang": 1.88, "bond_order": 0.42, "charge": -0.76, "hydrogen_bonds_accepted": 2, "angle_from_the_leaving_atom": 89}], "other_changing_bonds": [{"atoms": "O10–H19", "length_ang": 1.444, "bond_order": 0.23}, {"atoms": "O13–H19", "length_ang": 1.056, "bond_order": 0.6}, {"atoms": "O14–H26", "length_ang": 1.191, "bond_order": 0.43}, {"atoms": "O16–H26", "length_ang": 1.22, "bond_order": 0.4}]}, {"point": "intermediate 1", "what": "an adduct", "molecules": "HfSiH₁₀O₇F₃⁺ + H₂PO₄⁻ + H₂O", "free_energy_at_25_C_kJ_per_mol": {"ωB97M-V": -59.8, "PBE0-D3(BJ)": -41.6, "r²SCAN-D4": -54.6, "LC-ωPBE-D3(BJ)": -59.5, "ωB97M-V in C-PCM": -64.5}, "energy_without_thermal_terms_by_ωB97M-V_kJ_per_mol": -145.1, "centre": "Si6", "centre's_charge": 1.98, "centre's_neighbours": [{"atoms": "Si6–O5", "group": "O(Hf), which leaves", "length_ang": 1.634, "bond_order": 0.73, "charge": -0.92, "hydrogen_bonds_accepted": 0}, {"atoms": "Si6–F7", "group": "F", "length_ang": 1.73, "bond_order": 0.46, "charge": -0.61, "hydrogen_bonds_accepted": 1, "angle_from_the_leaving_atom": 93}, {"atoms": "Si6–F8", "group": "F", "length_ang": 1.637, "bond_order": 0.59, "charge": -0.6, "hydrogen_bonds_accepted": 0, "angle_from_the_leaving_atom": 117}, {"atoms": "Si6–F9", "group": "F", "length_ang": 1.766, "bond_order": 0.45, "charge": -0.62, "hydrogen_bonds_accepted": 1, "angle_from_the_leaving_atom": 92}, {"atoms": "Si6–O16", "group": "OH", "length_ang": 1.662, "bond_order": 0.72, "charge": -0.92, "hydrogen_bonds_accepted": 0, "angle_from_the_leaving_atom": 124}]}, {"point": "saddle 2", "what": "Between the two ends of its descents, H25 moves from O13 to O5.", "unstable_mode_per_cm": "686i", "that_mode_mostly_changes": ["O5–H25", "O13–H25"], "free_energy_at_25_C_kJ_per_mol": {"ωB97M-V": -41.2, "PBE0-D3(BJ)": -26.0, "r²SCAN-D4": -44.6, "LC-ωPBE-D3(BJ)": -41.4, "ωB97M-V in C-PCM": -51.8}, "energy_without_thermal_terms_by_ωB97M-V_kJ_per_mol": -120.4, "note": "By ωB97M-V, with the thermal terms, it lies under a neighbouring minimum, and so is no barrier from that side.", "centre": "Si6", "centre's_charge": 1.99, "centre's_neighbours": [{"atoms": "Si6–O5", "group": "OH(Hf), which leaves", "length_ang": 1.664, "bond_order": 0.67, "charge": -0.92, "hydrogen_bonds_accepted": 0}, {"atoms": "Si6–F7", "group": "F", "length_ang": 1.716, "bond_order": 0.48, "charge": -0.61, "hydrogen_bonds_accepted": 1, "angle_from_the_leaving_atom": 93}, {"atoms": "Si6–F8", "group": "F", "length_ang": 1.736, "bond_order": 0.47, "charge": -0.61, "hydrogen_bonds_accepted": 1, "angle_from_the_leaving_atom": 93}, {"atoms": "Si6–F9", "group": "F", "length_ang": 1.631, "bond_order": 0.61, "charge": -0.59, "hydrogen_bonds_accepted": 0, "angle_from_the_leaving_atom": 119}, {"atoms": "Si6–O18", "group": "OH", "length_ang": 1.674, "bond_order": 0.68, "charge": -0.89, "hydrogen_bonds_accepted": 1, "angle_from_the_leaving_atom": 116}], "other_changing_bonds": [{"atoms": "O5–H25", "length_ang": 1.203, "bond_order": 0.4}, {"atoms": "O13–H25", "length_ang": 1.211, "bond_order": 0.41}]}, {"point": "intermediate 2", "what": "an adduct", "molecules": "HfSiH₁₀O₇F₃⁺ + H₂PO₄⁻ + H₂O", "free_energy_at_25_C_kJ_per_mol": {"ωB97M-V": -37.5, "PBE0-D3(BJ)": -21.8, "r²SCAN-D4": -35.7, "LC-ωPBE-D3(BJ)": -38.7, "ωB97M-V in C-PCM": -32.9}, "energy_without_thermal_terms_by_ωB97M-V_kJ_per_mol": -127.0, "centre": "Si6", "centre's_charge": 2.01, "centre's_neighbours": [{"atoms": "Si6–O5", "group": "OH(Hf), which leaves", "length_ang": 1.695, "bond_order": 0.62, "charge": -0.85, "hydrogen_bonds_accepted": 0}, {"atoms": "Si6–F7", "group": "F", "length_ang": 1.628, "bond_order": 0.61, "charge": -0.59, "hydrogen_bonds_accepted": 0, "angle_from_the_leaving_atom": 117}, {"atoms": "Si6–F8", "group": "F", "length_ang": 1.72, "bond_order": 0.48, "charge": -0.61, "hydrogen_bonds_accepted": 1, "angle_from_the_leaving_atom": 90}, {"atoms": "Si6–F9", "group": "F", "length_ang": 1.705, "bond_order": 0.49, "charge": -0.61, "hydrogen_bonds_accepted": 1, "angle_from_the_leaving_atom": 90}, {"atoms": "Si6–O18", "group": "OH", "length_ang": 1.662, "bond_order": 0.71, "charge": -0.89, "hydrogen_bonds_accepted": 1, "angle_from_the_leaving_atom": 122}]}, {"point": "saddle 3", "what": "Between the two ends of its descents, Si6–O18 forms.", "unstable_mode_per_cm": "71i", "that_mode_mostly_changes": ["Si6–O18"], "free_energy_at_25_C_kJ_per_mol": {"ωB97M-V": -24.0, "PBE0-D3(BJ)": -4.6, "r²SCAN-D4": -19.7, "LC-ωPBE-D3(BJ)": -23.0, "ωB97M-V in C-PCM": -33.3}, "energy_without_thermal_terms_by_ωB97M-V_kJ_per_mol": -109.4, "centre": "Si6", "centre's_charge": 2.01, "centre's_neighbours": [{"atoms": "Si6–O5", "group": "OH(Hf), which leaves", "length_ang": 1.769, "bond_order": 0.53, "charge": -0.84, "hydrogen_bonds_accepted": 0}, {"atoms": "Si6–F7", "group": "F", "length_ang": 1.676, "bond_order": 0.55, "charge": -0.63, "hydrogen_bonds_accepted": 0, "angle_from_the_leaving_atom": 169}, {"atoms": "Si6–F8", "group": "F", "length_ang": 1.67, "bond_order": 0.55, "charge": -0.58, "hydrogen_bonds_accepted": 1, "angle_from_the_leaving_atom": 88}, {"atoms": "Si6–F9", "group": "F", "length_ang": 1.628, "bond_order": 0.59, "charge": -0.6, "hydrogen_bonds_accepted": 0, "angle_from_the_leaving_atom": 95}, {"atoms": "Si6–O16", "group": "OH", "length_ang": 1.679, "bond_order": 0.67, "charge": -0.87, "hydrogen_bonds_accepted": 1, "angle_from_the_leaving_atom": 87}, {"atoms": "Si6–O18", "group": "OH₂", "length_ang": 3.16, "bond_order": 0.04, "charge": -0.83, "hydrogen_bonds_accepted": 0, "angle_from_the_leaving_atom": 85}]}, {"point": "intermediate 3", "what": "an adduct", "molecules": "HfSiH₁₂O₈F₃⁺ + H₂PO₄⁻", "free_energy_at_25_C_kJ_per_mol": {"ωB97M-V": -44.6, "PBE0-D3(BJ)": -24.2, "r²SCAN-D4": -42.2, "LC-ωPBE-D3(BJ)": -46.4, "ωB97M-V in C-PCM": -55.2}, "energy_without_thermal_terms_by_ωB97M-V_kJ_per_mol": -141.3, "centre": "Si6", "centre's_charge": 1.95, "centre's_neighbours": [{"atoms": "Si6–O5", "group": "OH(Hf), which leaves", "length_ang": 1.795, "bond_order": 0.49, "charge": -0.83, "hydrogen_bonds_accepted": 0}, {"atoms": "Si6–F7", "group": "F", "length_ang": 1.681, "bond_order": 0.53, "charge": -0.64, "hydrogen_bonds_accepted": 0, "angle_from_the_leaving_atom": 175}, {"atoms": "Si6–F8", "group": "F", "length_ang": 1.731, "bond_order": 0.48, "charge": -0.6, "hydrogen_bonds_accepted": 1, "angle_from_the_leaving_atom": 89}, {"atoms": "Si6–F9", "group": "F", "length_ang": 1.678, "bond_order": 0.53, "charge": -0.64, "hydrogen_bonds_accepted": 0, "angle_from_the_leaving_atom": 91}, {"atoms": "Si6–O16", "group": "OH", "length_ang": 1.733, "bond_order": 0.57, "charge": -0.88, "hydrogen_bonds_accepted": 1, "angle_from_the_leaving_atom": 88}, {"atoms": "Si6–O18", "group": "OH₂", "length_ang": 1.919, "bond_order": 0.38, "charge": -0.71, "hydrogen_bonds_accepted": 0, "angle_from_the_leaving_atom": 88}]}, {"point": "saddle 4", "what": "Between the two ends of its descents, H28 moves from O18 to O15.", "unstable_mode_per_cm": "401i", "that_mode_mostly_changes": ["O18–H28", "O15–H28"], "free_energy_at_25_C_kJ_per_mol": {"ωB97M-V": -36.0, "PBE0-D3(BJ)": -16.8, "r²SCAN-D4": -36.7, "LC-ωPBE-D3(BJ)": -39.9, "ωB97M-V in C-PCM": -42.7}, "energy_without_thermal_terms_by_ωB97M-V_kJ_per_mol": -114.9, "note": "By ωB97M-V, with the thermal terms, it lies under a neighbouring minimum, and so is no barrier from that side.", "centre": "Si6", "centre's_charge": 1.94, "centre's_neighbours": [{"atoms": "Si6–O5", "group": "OH(Hf), which leaves", "length_ang": 1.902, "bond_order": 0.41, "charge": -0.79, "hydrogen_bonds_accepted": 0}, {"atoms": "Si6–F7", "group": "F", "length_ang": 1.694, "bond_order": 0.51, "charge": -0.65, "hydrogen_bonds_accepted": 0, "angle_from_the_leaving_atom": 88}, {"atoms": "Si6–F8", "group": "F", "length_ang": 1.708, "bond_order": 0.48, "charge": -0.61, "hydrogen_bonds_accepted": 1, "angle_from_the_leaving_atom": 88}, {"atoms": "Si6–F9", "group": "F", "length_ang": 1.689, "bond_order": 0.52, "charge": -0.65, "hydrogen_bonds_accepted": 0, "angle_from_the_leaving_atom": 178}, {"atoms": "Si6–O16", "group": "OH", "length_ang": 1.752, "bond_order": 0.56, "charge": -0.86, "hydrogen_bonds_accepted": 1, "angle_from_the_leaving_atom": 89}, {"atoms": "Si6–O18", "group": "OH", "length_ang": 1.785, "bond_order": 0.51, "charge": -0.8, "hydrogen_bonds_accepted": 1, "angle_from_the_leaving_atom": 87}], "other_changing_bonds": [{"atoms": "O15–H28", "length_ang": 1.151, "bond_order": 0.47}, {"atoms": "O18–H28", "length_ang": 1.259, "bond_order": 0.36}]}, {"point": "intermediate 4", "what": "an adduct", "molecules": "HfSiH₁₁O₈F₃ + H₃PO₄", "free_energy_at_25_C_kJ_per_mol": {"ωB97M-V": -27.3, "PBE0-D3(BJ)": -7.2, "r²SCAN-D4": -24.9, "LC-ωPBE-D3(BJ)": -30.4, "ωB97M-V in C-PCM": -25.2}, "energy_without_thermal_terms_by_ωB97M-V_kJ_per_mol": -117.5, "centre": "Si6", "centre's_charge": 1.94, "centre's_neighbours": [{"atoms": "Si6–O5", "group": "OH(Hf), which leaves", "length_ang": 1.872, "bond_order": 0.42, "charge": -0.79, "hydrogen_bonds_accepted": 0}, {"atoms": "Si6–F7", "group": "F", "length_ang": 1.732, "bond_order": 0.47, "charge": -0.6, "hydrogen_bonds_accepted": 1, "angle_from_the_leaving_atom": 87}, {"atoms": "Si6–F8", "group": "F", "length_ang": 1.693, "bond_order": 0.52, "charge": -0.64, "hydrogen_bonds_accepted": 0, "angle_from_the_leaving_atom": 89}, {"atoms": "Si6–F9", "group": "F", "length_ang": 1.688, "bond_order": 0.53, "charge": -0.64, "hydrogen_bonds_accepted": 0, "angle_from_the_leaving_atom": 177}, {"atoms": "Si6–O16", "group": "OH", "length_ang": 1.76, "bond_order": 0.55, "charge": -0.86, "hydrogen_bonds_accepted": 1, "angle_from_the_leaving_atom": 89}, {"atoms": "Si6–O17", "group": "OH", "length_ang": 1.786, "bond_order": 0.51, "charge": -0.82, "hydrogen_bonds_accepted": 2, "angle_from_the_leaving_atom": 87}]}, {"point": "saddle 5", "what": "Between the two ends of its descents, Si6–O5 breaks.", "unstable_mode_per_cm": "92i", "that_mode_mostly_changes": ["O5–Si6"], "free_energy_at_25_C_kJ_per_mol": {"ωB97M-V": -19.9, "PBE0-D3(BJ)": 1.3, "r²SCAN-D4": -18.3, "LC-ωPBE-D3(BJ)": -17.8, "ωB97M-V in C-PCM": -35.8}, "energy_without_thermal_terms_by_ωB97M-V_kJ_per_mol": -103.2, "centre": "Si6", "centre's_charge": 1.98, "centre's_neighbours": [{"atoms": "Si6–O5", "group": "OH(Hf), which leaves", "length_ang": 2.499, "bond_order": 0.15, "charge": -0.82, "hydrogen_bonds_accepted": 0}, {"atoms": "Si6–F7", "group": "F", "length_ang": 1.686, "bond_order": 0.53, "charge": -0.64, "hydrogen_bonds_accepted": 0, "angle_from_the_leaving_atom": 84}, {"atoms": "Si6–F8", "group": "F", "length_ang": 1.65, "bond_order": 0.56, "charge": -0.62, "hydrogen_bonds_accepted": 0, "angle_from_the_leaving_atom": 179}, {"atoms": "Si6–F9", "group": "F", "length_ang": 1.693, "bond_order": 0.49, "charge": -0.6, "hydrogen_bonds_accepted": 1, "angle_from_the_leaving_atom": 85}, {"atoms": "Si6–O16", "group": "OH", "length_ang": 1.716, "bond_order": 0.62, "charge": -0.86, "hydrogen_bonds_accepted": 1, "angle_from_the_leaving_atom": 80}, {"atoms": "Si6–O18", "group": "OH", "length_ang": 1.716, "bond_order": 0.61, "charge": -0.84, "hydrogen_bonds_accepted": 1, "angle_from_the_leaving_atom": 79}]}, {"point": "the products' complex", "molecules": "HfH₁₀O₆²⁺ + SiH₂O₂F₃⁻ + H₂PO₄⁻", "free_energy_at_25_C_kJ_per_mol": {"ωB97M-V": -55.0, "PBE0-D3(BJ)": -39.9, "r²SCAN-D4": -53.6, "LC-ωPBE-D3(BJ)": -54.8, "ωB97M-V in C-PCM": -50.5}, "energy_without_thermal_terms_by_ωB97M-V_kJ_per_mol": -148.7, "centre": "Si6", "centre's_charge": 2.01, "centre's_neighbours": [{"atoms": "Si6–O5", "group": "OH₂(Hf), which leaves", "length_ang": 4.043, "bond_order": 0, "charge": -0.72, "hydrogen_bonds_accepted": 0}, {"atoms": "Si6–F7", "group": "F", "length_ang": 1.706, "bond_order": 0.48, "charge": -0.61, "hydrogen_bonds_accepted": 1}, {"atoms": "Si6–F8", "group": "F", "length_ang": 1.696, "bond_order": 0.52, "charge": -0.65, "hydrogen_bonds_accepted": 0}, {"atoms": "Si6–F9", "group": "F", "length_ang": 1.633, "bond_order": 0.6, "charge": -0.6, "hydrogen_bonds_accepted": 0}, {"atoms": "Si6–O16", "group": "OH", "length_ang": 1.687, "bond_order": 0.65, "charge": -0.85, "hydrogen_bonds_accepted": 2}, {"atoms": "Si6–O18", "group": "OH", "length_ang": 1.672, "bond_order": 0.69, "charge": -0.87, "hydrogen_bonds_accepted": 1}]}], "barrier": {"at_25_C_kJ_per_mol": {"ωB97M-V": 51.4, "PBE0-D3(BJ)": 55.3, "r²SCAN-D4": 46.9, "LC-ωPBE-D3(BJ)": 52.9, "ωB97M-V in C-PCM": 59.8}, "range_over_the_methods_kJ_per_mol": 12.9, "that_range_as_percent_of_ωB97M-V's_barrier": 25, "by_ωB97M-V_it_runs": "from intermediate 5, a side well that is reached more easily than that top, to saddle 5", "its_parts_by_ωB97M-V_kJ_per_mol": {"energy_in_a_vacuum": 0.3, "the_continuum": 48.6, "zero_point_energy": -3.6, "thermal_enthalpy": -5.1, "minus_T_times_entropy": 11.3}, "the_same_rise_by_the_structures'_B3LYP-D4_kJ_per_mol": 61.2}, "rates": [{"celsius": 25, "barrier_by_ωB97M-V_kJ_per_mol": 51.4, "log10_of_the_rate_per_second_with_1_mol_per_L_of_etchant": {"ωB97M-V": 3.8, "PBE0-D3(BJ)": 3.1, "r²SCAN-D4": 4.6, "LC-ωPBE-D3(BJ)": 3.5, "ωB97M-V in C-PCM": 2.3}}, {"celsius": 80, "barrier_by_ωB97M-V_kJ_per_mol": 53.2, "log10_of_the_rate_per_second_with_1_mol_per_L_of_etchant": {"ωB97M-V": 5.0, "PBE0-D3(BJ)": 4.4, "r²SCAN-D4": 5.7, "LC-ωPBE-D3(BJ)": 4.8, "ωB97M-V in C-PCM": 3.7}}, {"celsius": 160, "barrier_by_ωB97M-V_kJ_per_mol": 55.8, "log10_of_the_rate_per_second_with_1_mol_per_L_of_etchant": {"ωB97M-V": 6.2, "PBE0-D3(BJ)": 5.8, "r²SCAN-D4": 6.8, "LC-ωPBE-D3(BJ)": 6.0, "ωB97M-V in C-PCM": 5.2}}], "another_path": {"mechanism": "associative: the centre takes a new group, and the bond breaks afterwards", "points": ["the reactants' complex", "saddle 1", "intermediate 1", "saddle 2", "intermediate 2", {"point": "held point 1", "what": "No lower saddle was found for this part, in which Si6–O5 breaks. In its place this is the structure relaxed with O5–Si6 held apart, from which DFT falls to the bonded side when it's let go.", "force_left_on_that_bond_eV_per_ang": 0.07, "free_energy_at_25_C_kJ_per_mol": {"ωB97M-V": -15.5, "PBE0-D3(BJ)": -7.2, "r²SCAN-D4": -21.3, "LC-ωPBE-D3(BJ)": -16.3, "ωB97M-V in C-PCM": -30.8}, "energy_without_thermal_terms_by_ωB97M-V_kJ_per_mol": -75.9, "centre": "Si6", "centre's_charge": 2.12, "centre's_neighbours": [{"atoms": "Si6–O5", "group": "OH(Hf), which leaves", "length_ang": 3.368, "bond_order": 0, "charge": -0.85, "hydrogen_bonds_accepted": 0}, {"atoms": "Si6–F7", "group": "F", "length_ang": 1.589, "bond_order": 0.65, "charge": -0.57, "hydrogen_bonds_accepted": 0, "angle_from_the_leaving_atom": 70}, {"atoms": "Si6–F8", "group": "F", "length_ang": 1.592, "bond_order": 0.65, "charge": -0.57, "hydrogen_bonds_accepted": 0, "angle_from_the_leaving_atom": 172}, {"atoms": "Si6–F9", "group": "F", "length_ang": 1.589, "bond_order": 0.65, "charge": -0.57, "hydrogen_bonds_accepted": 0, "angle_from_the_leaving_atom": 71}, {"atoms": "Si6–O18", "group": "OH", "length_ang": 1.582, "bond_order": 0.85, "charge": -0.93, "hydrogen_bonds_accepted": 1, "angle_from_the_leaving_atom": 79}], "other_imaginary_modes_counted_as_real_per_cm": ["36i"]}, "the products' complex"], "barrier_at_25_C_kJ_per_mol": {"ωB97M-V": 55.8, "PBE0-D3(BJ)": 46.8, "r²SCAN-D4": 43.9, "LC-ωPBE-D3(BJ)": 54.4, "ωB97M-V in C-PCM": 54.2}}, "other_minima": [{"point": "intermediate 5", "what": "an adduct", "molecules": "HfSiH₁₀PO₁₀F₃ + 2 H₂O", "free_energy_at_25_C_kJ_per_mol": {"ωB97M-V": -71.3, "PBE0-D3(BJ)": -54.1, "r²SCAN-D4": -65.2, "LC-ωPBE-D3(BJ)": -70.7, "ωB97M-V in C-PCM": -85.0}, "energy_without_thermal_terms_by_ωB97M-V_kJ_per_mol": -152.1, "centre": "Si6", "centre's_charge": 2.0, "centre's_neighbours": [{"atoms": "Si6–O5", "group": "O(Hf), which leaves", "length_ang": 1.619, "bond_order": 0.76, "charge": -0.92, "hydrogen_bonds_accepted": 0}, {"atoms": "Si6–F7", "group": "F", "length_ang": 1.634, "bond_order": 0.59, "charge": -0.6, "hydrogen_bonds_accepted": 0, "angle_from_the_leaving_atom": 122}, {"atoms": "Si6–F8", "group": "F", "length_ang": 1.726, "bond_order": 0.49, "charge": -0.61, "hydrogen_bonds_accepted": 1, "angle_from_the_leaving_atom": 93}, {"atoms": "Si6–F9", "group": "F", "length_ang": 1.636, "bond_order": 0.59, "charge": -0.6, "hydrogen_bonds_accepted": 0, "angle_from_the_leaving_atom": 120}, {"atoms": "Si6–O15", "group": "O(P)", "length_ang": 1.8, "bond_order": 0.49, "charge": -0.99, "hydrogen_bonds_accepted": 0, "angle_from_the_leaving_atom": 95}]}], "ways_into_side_wells": [{"from": "the reactants' complex", "to": "intermediate 5", "point": "saddle 6", "what": "Between the two ends of its descents, Si6–O15 forms.", "unstable_mode_per_cm": "176i", "that_mode_mostly_changes": ["Si6–O15"], "free_energy_at_25_C_kJ_per_mol": {"ωB97M-V": -38.0, "PBE0-D3(BJ)": -18.0, "r²SCAN-D4": -31.6, "LC-ωPBE-D3(BJ)": -32.6, "ωB97M-V in C-PCM": -42.3}, "energy_without_thermal_terms_by_ωB97M-V_kJ_per_mol": -128.4, "centre": "Si6", "centre's_charge": 2.04, "centre's_neighbours": [{"atoms": "Si6–O5", "group": "O(Hf), which leaves", "length_ang": 1.59, "bond_order": 0.83, "charge": -0.95, "hydrogen_bonds_accepted": 0}, {"atoms": "Si6–F7", "group": "F", "length_ang": 1.606, "bond_order": 0.62, "charge": -0.58, "hydrogen_bonds_accepted": 0, "angle_from_the_leaving_atom": 120}, {"atoms": "Si6–F8", "group": "F", "length_ang": 1.607, "bond_order": 0.62, "charge": -0.58, "hydrogen_bonds_accepted": 0, "angle_from_the_leaving_atom": 120}, {"atoms": "Si6–F9", "group": "F", "length_ang": 1.642, "bond_order": 0.58, "charge": -0.61, "hydrogen_bonds_accepted": 0, "angle_from_the_leaving_atom": 102}, {"atoms": "Si6–O15", "group": "O(P)", "length_ang": 2.277, "bond_order": 0.23, "charge": -1.0, "hydrogen_bonds_accepted": 1, "angle_from_the_leaving_atom": 86}]}], "net_reaction": {"about": "That bond's reaction with the neutral reagent, between separate molecules in the continuum with no explicit water, each at 1 mol/L but for water, which is pure. Against eight measured equilibria, ωB97M-V's net reactions are 28 kJ/mol (109%) too favourable for the four in which HF replaces a borate's OH, and 6 (47%) off on average for the rest.", "smiles": "O + [OH][Hf]([OH])([OH])[O][Si](F)(F)F >> O[Si](F)(F)F + [OH][Hf]([OH])([OH])[OH]", "free_energy_at_25_C_kJ_per_mol": {"ωB97M-V": 28.6, "PBE0-D3(BJ)": 28.3, "r²SCAN-D4": 26.3, "LC-ωPBE-D3(BJ)": 30.6, "CCSD(T)": 29.7, "ωB97M-V in C-PCM": 24.9}, "energy_without_thermal_terms_by_ωB97M-V_kJ_per_mol": 50.1}, "other_saddles_or_held_points": {"about": "These are the structures' own B3LYP-D4 energies, with no thermal terms, above the reactants' complex. None is on the paths above.", "list": [{"between": ["the reactants' complex", "an adduct"], "is_a_saddle": true, "energy_kJ_per_mol": 24.8, "changing_bonds_ang": ["Si–O 2.27"]}, {"between": ["intermediate 1", "an adduct"], "is_a_saddle": true, "energy_kJ_per_mol": 32.5, "changing_bonds_ang": ["O–H 1.22", "O–H 1.19"]}, {"between": ["intermediate 2", "an adduct"], "is_a_saddle": true, "energy_kJ_per_mol": 55.3, "changing_bonds_ang": ["O–H 1.43", "O–H 1.19", "O–H 1.23", "O–H 1.06"]}, {"between": ["an adduct", "an adduct"], "is_a_saddle": true, "energy_kJ_per_mol": 64.2, "changing_bonds_ang": ["O–H 1.25", "O–H 1.17"]}, {"between": ["intermediate 3", "an adduct"], "is_a_saddle": true, "energy_kJ_per_mol": 64.2, "changing_bonds_ang": ["O–H 1.21", "O–H 1.22"]}]}, "starts_in_the_search": 9664, "series": ["SiF₃ bound to a metal through O, in which what changes is the group that leaves", "SiF₃–OHf(OH)₃ with each etchant"], "structures_ang": {"the separate cluster": ["O 0.422 1.470 -1.947", "Hf 0.910 0.446 -0.334", "O 1.744 1.639 0.995", "O 2.151 -1.010 -0.812", "O -0.768 -0.358 0.479", "Si -2.120 -1.032 0.880", "F -2.247 -2.543 0.387", "F -3.399 -0.286 0.289", "F -2.351 -1.082 2.456", "H 0.527 2.418 -2.110", "H 2.620 1.568 1.400", "H 2.510 -1.230 -1.683"], "the reactants' complex": ["O 0.855 -2.687 -0.001", "Hf 0.309 -0.906 1.242", "O -1.432 -2.254 1.869", "O 1.721 0.209 0.276", "O -0.651 0.664 2.127", "Si -1.798 1.679 2.449", "F -1.450 3.198 2.123", "F -3.173 1.370 1.704", "F -2.176 1.683 4.001", "O -1.075 -0.542 -0.442", "O -0.625 4.352 -1.284", "P -0.252 2.908 -1.226", "O 0.915 2.739 -0.141", "O 0.440 2.528 -2.628", "O -1.361 1.918 -0.937", "O 0.076 -2.037 -2.436", "O 1.678 0.135 -2.446", "O 1.318 -1.601 2.748", "H 0.632 -3.574 0.324", "H -2.313 -2.072 1.500", "H 1.199 1.797 0.032", "H -0.911 -1.044 -1.271", "H -1.187 0.454 -0.687", "H 0.603 -2.643 -0.968", "H 2.575 0.137 -2.813", "H 0.877 1.632 -2.631", "H -0.097 -2.546 -3.243", "H 0.713 -1.314 -2.666", "H 2.632 0.228 0.608", "H 1.787 0.125 -1.458", "H 1.730 -2.099 3.460", "H -1.560 -2.437 2.814"], "saddle 1": ["O 0.352 2.521 2.092", "Hf 0.369 0.716 1.199", "O 1.907 0.345 2.924", "O -0.806 0.104 3.099", "O -1.420 0.194 0.434", "Si -2.775 0.308 -0.423", "F -3.529 1.734 -0.712", "F -3.826 0.004 0.859", "F -3.363 -0.985 -1.234", "O 2.108 0.530 0.059", "O 1.466 -2.491 -3.553", "P 0.832 -1.613 -2.376", "O 1.749 -0.349 -2.254", "O -0.556 -1.182 -2.871", "O 0.856 -2.467 -1.146", "O -1.752 0.699 -1.951", "O 0.102 2.102 -0.611", "O 0.708 -1.535 1.277", "H 1.911 0.019 -1.278", "H 2.438 -0.465 2.845", "H -1.501 -0.563 2.973", "H 2.834 0.023 0.452", "H -0.294 -0.171 3.877", "H 0.419 2.616 3.052", "H 0.919 2.348 -1.074", "H -1.128 -0.244 -2.409", "H 2.539 1.068 3.069", "H -2.242 1.109 -2.680", "H -0.503 1.688 -1.280", "H 1.392 -2.098 -4.440", "H 0.027 -2.047 1.740", "H 0.769 -1.920 0.343"], "intermediate 1": ["O 0.079 3.094 1.431", "Hf 0.039 1.195 1.016", "O 1.300 0.801 2.840", "O -1.603 0.665 2.435", "O -1.393 1.063 -0.326", "Si -2.804 0.516 -0.943", "F -2.253 0.703 -2.573", "F -3.964 1.630 -1.245", "F -3.495 0.318 0.670", "O 1.700 1.406 -0.363", "O 1.699 -2.073 -3.791", "P 0.888 -1.127 -2.783", "O 1.836 -0.006 -2.448", "O -0.297 -0.618 -3.724", "O 0.329 -1.913 -1.628", "O -3.109 -1.084 -1.274", "O 2.517 -1.551 2.463", "O 0.464 -0.950 0.742", "H 1.757 0.817 -1.213", "H 1.866 -0.016 2.869", "H -1.474 -0.006 3.125", "H 1.994 2.301 -0.595", "H 3.433 -1.561 2.140", "H 0.318 3.989 1.691", "H -2.429 0.444 1.932", "H -1.027 -0.137 -3.254", "H 1.794 1.531 3.246", "H -3.482 -1.573 -0.528", "H 1.223 -2.879 -4.056", "H 2.462 -2.270 3.112", "H 1.216 -1.360 1.227", "H 0.419 -1.349 -0.195"], "saddle 2": ["O -1.161 1.774 -0.466", "Hf -1.627 -0.088 -0.045", "O -1.737 -0.892 -2.120", "O -3.602 0.042 -0.131", "O 0.361 -0.941 -0.200", "Si 1.099 -2.113 -1.122", "F -0.002 -3.323 -0.601", "F 2.307 -1.012 -1.706", "F 2.309 -2.991 -0.470", "O -1.320 0.358 2.056", "O 1.258 2.937 0.454", "P 2.266 1.843 0.278", "O 1.914 0.510 0.943", "O 3.702 2.297 0.802", "O 2.549 1.578 -1.256", "O -0.205 2.573 2.736", "O -1.939 -2.196 0.801", "O 0.503 -2.308 -2.675", "H -0.365 2.284 -0.211", "H -2.594 -1.182 -2.471", "H -4.300 -0.617 -0.240", "H -0.889 1.234 2.360", "H -1.153 -0.328 2.721", "H 2.514 0.620 -1.507", "H 1.120 -0.207 0.377", "H 3.691 2.754 1.661", "H -0.854 3.288 2.833", "H 0.331 2.806 1.937", "H -2.826 -2.586 0.743", "H -1.309 -2.836 0.397", "H 0.991 -1.821 -3.356", "H -1.029 -1.459 -2.523"], "intermediate 2": ["O -1.133 1.731 0.360", "Hf -1.446 -0.184 0.881", "O -2.178 -0.465 -1.152", "O -3.129 -0.140 1.806", "O 0.609 -0.747 0.116", "Si 1.358 -1.564 -1.165", "F 2.590 -2.555 -0.778", "F 0.263 -2.874 -0.964", "F 2.460 -0.277 -1.357", "O -0.235 -0.006 2.702", "O 3.301 2.920 2.192", "P 2.366 2.162 1.318", "O 2.014 0.727 1.706", "O 2.991 2.099 -0.162", "O 1.020 3.002 1.184", "O -0.920 0.740 -3.061", "O -1.492 -2.433 0.936", "O 0.883 -1.361 -2.745", "H -1.824 2.382 0.168", "H -1.738 0.044 -1.919", "H -3.933 -0.272 2.317", "H -0.607 0.479 3.456", "H 0.697 0.354 2.514", "H 0.219 2.498 0.838", "H 1.255 -0.154 0.634", "H 2.767 1.278 -0.654", "H -0.585 1.602 -2.767", "H -0.137 0.145 -3.073", "H -2.339 -2.907 0.947", "H -0.913 -2.855 0.260", "H 0.251 -2.026 -3.060", "H -2.435 -1.342 -1.476"], "saddle 3": ["O 0.934 0.058 2.157", "Hf 0.829 -1.481 0.594", "O 2.164 -2.716 1.264", "O -0.813 -2.141 1.515", "O -0.235 -0.119 -0.781", "Si -1.722 0.032 -1.727", "F -3.275 0.107 -2.352", "F -2.108 1.355 -0.784", "F -0.995 0.670 -3.037", "O 0.517 -2.736 -1.198", "O 1.342 2.550 1.690", "P 1.011 3.006 0.298", "O 1.332 2.031 -0.813", "O -0.526 3.431 0.169", "O 1.765 4.397 0.099", "O -1.753 -1.645 -1.793", "O 2.533 -0.237 -0.230", "O -3.172 -0.843 0.941", "H 1.121 1.047 1.974", "H 2.955 -3.263 1.294", "H -0.885 -2.760 2.254", "H -0.382 -2.508 -1.584", "H 0.577 -3.701 -1.108", "H 0.249 0.018 2.844", "H -3.055 0.062 1.265", "H -1.115 2.708 -0.140", "H -2.547 -2.039 -2.183", "H 1.649 4.798 -0.780", "H 3.370 -0.217 0.259", "H 0.280 0.736 -0.831", "H -2.335 -1.305 1.186", "H 2.291 0.706 -0.462"], "intermediate 3": ["O 1.113 0.085 2.241", "Hf 0.886 -1.439 0.684", "O 2.112 -2.769 1.369", "O -0.870 -1.969 1.546", "O -0.334 -0.102 -0.559", "Si -1.937 -0.044 -1.364", "F -3.499 -0.004 -1.983", "F -2.203 1.504 -0.637", "F -1.274 0.686 -2.721", "O 0.526 -2.642 -1.114", "O 1.367 2.557 1.651", "P 1.020 2.997 0.257", "O 1.340 2.015 -0.850", "O -0.514 3.419 0.138", "O 1.773 4.389 0.044", "O -1.672 -1.671 -1.902", "O 2.519 -0.235 -0.268", "O -2.706 -0.756 0.244", "H 1.225 1.079 2.007", "H 2.742 -3.481 1.515", "H -1.056 -2.838 1.930", "H -0.380 -2.385 -1.528", "H 0.592 -3.609 -1.069", "H 0.514 0.033 3.003", "H -3.110 -0.075 0.807", "H -1.125 2.692 -0.144", "H -2.463 -2.165 -2.155", "H 1.646 4.785 -0.835", "H 3.385 -0.195 0.169", "H 0.184 0.710 -0.790", "H -2.049 -1.277 0.831", "H 2.250 0.704 -0.516"], "saddle 4": ["O -1.350 -0.508 -3.403", "Hf 0.057 -0.673 -1.689", "O 1.277 -1.753 -2.731", "O -1.179 -2.425 -1.089", "O 0.786 -0.897 0.294", "Si 0.207 -1.502 2.002", "F 1.751 -2.159 2.234", "F -1.299 -0.758 1.695", "F -0.294 -1.995 3.537", "O 0.958 1.136 -1.908", "O -1.157 2.881 0.030", "P 0.042 2.993 0.915", "O 0.254 4.544 1.219", "O 1.354 2.491 0.209", "O -0.052 2.297 2.284", "O -0.393 -2.958 1.236", "O -1.643 0.408 -0.695", "O 0.780 0.064 2.641", "H 0.938 4.743 1.881", "H 1.802 -2.335 -3.287", "H -2.146 -2.355 -1.128", "H 1.208 1.972 -0.670", "H 1.657 1.274 -2.565", "H -1.048 -0.613 -4.321", "H -0.925 -2.743 -0.134", "H -2.091 0.122 -3.405", "H 0.260 -3.672 1.225", "H 0.346 1.226 2.425", "H -1.753 0.005 0.197", "H 1.495 -0.249 0.440", "H 1.650 0.056 3.063", "H -1.489 1.385 -0.503"], "intermediate 4": ["O -0.685 1.404 -3.123", "Hf 0.364 0.859 -1.599", "O 2.221 1.656 -2.527", "O 0.703 -1.076 -2.049", "O -1.100 0.372 -0.132", "Si -1.541 0.585 1.675", "F -0.995 2.222 1.530", "F -3.094 1.078 1.214", "F -1.876 0.843 3.309", "O 1.732 0.667 0.142", "O 1.414 -2.941 -0.430", "P 0.524 -3.324 0.811", "O 0.739 -4.747 1.166", "O -0.951 -2.958 0.428", "O 0.928 -2.395 2.021", "O -2.057 -1.098 1.707", "O 0.129 0.076 2.051", "O 0.133 2.940 -0.695", "H 2.382 1.356 0.354", "H 3.050 1.738 -2.024", "H 0.432 -1.490 -2.881", "H 1.201 0.462 0.988", "H -3.018 -1.199 1.675", "H -1.140 1.842 -3.849", "H 0.600 -1.433 2.004", "H -1.416 -2.191 0.966", "H 2.172 2.422 -3.125", "H -1.673 -0.332 -0.476", "H 0.409 0.396 2.922", "H 1.107 -2.174 -1.031", "H -0.384 3.577 -1.214", "H -0.308 2.864 0.190"], "saddle 5": ["O -1.367 -0.496 -3.385", "Hf 0.196 -0.606 -1.742", "O 1.365 -1.514 -3.007", "O -0.992 -2.412 -1.140", "O 1.024 -0.999 0.071", "Si 0.007 -1.552 2.286", "F 1.474 -2.339 2.553", "F -0.650 -1.915 3.755", "F -1.333 -0.678 1.732", "O 0.946 1.290 -1.950", "O -1.151 2.891 0.133", "P 0.096 3.028 0.935", "O 0.308 4.572 1.241", "O 1.368 2.502 0.202", "O 0.067 2.361 2.345", "O -0.562 -2.878 1.358", "O -1.520 0.412 -0.698", "O 0.750 -0.047 2.640", "H 1.075 4.785 1.801", "H 1.827 -1.940 -3.735", "H -1.933 -2.470 -1.370", "H 1.205 2.027 -0.721", "H 1.606 1.492 -2.630", "H -2.304 -0.339 -3.180", "H -0.897 -2.643 -0.154", "H -1.339 -1.113 -4.136", "H 0.041 -3.635 1.384", "H 0.328 1.358 2.421", "H -1.412 1.385 -0.485", "H 1.730 -0.400 0.357", "H 1.670 -0.115 2.934", "H -1.624 -0.012 0.184"], "the products' complex": ["O -1.226 1.458 2.307", "Hf -1.500 1.838 0.168", "O -1.254 3.789 0.150", "O -3.472 1.848 0.201", "O 0.759 1.558 0.193", "Si 1.174 -1.489 -2.432", "F 1.701 -0.027 -1.727", "F 0.642 -2.931 -3.149", "F 2.189 -1.229 -3.684", "O -1.187 1.635 -2.008", "O 1.569 -1.798 3.733", "P 1.119 -1.168 2.331", "O 2.327 -1.522 1.364", "O 1.080 0.327 2.575", "O -0.156 -1.788 1.830", "O -0.381 -0.840 -2.504", "O -1.474 -0.408 0.067", "O 1.734 -2.299 -1.081", "H -0.349 1.015 2.570", "H -0.502 4.394 0.101", "H -4.138 1.151 0.269", "H -1.023 -1.386 -2.986", "H -0.705 2.340 -2.471", "H -1.434 2.151 2.954", "H 1.596 -3.259 -1.096", "H 1.119 0.987 -0.525", "H 2.071 -1.786 0.428", "H -0.979 -0.940 0.774", "H 1.635 -2.769 3.732", "H 1.081 1.160 1.044", "H -0.837 0.755 -2.335", "H -1.176 -0.768 -0.795"], "held point 1": ["O -2.922 0.116 -1.785", "Hf -1.623 0.586 0.071", "O -2.326 -1.560 0.464", "O -0.263 0.608 1.619", "O -1.208 2.313 -0.846", "Si 2.081 2.564 -1.524", "F 1.762 3.214 -0.109", "F 3.612 2.899 -1.805", "F 1.261 3.391 -2.604", "O -3.212 1.145 1.092", "O 3.508 -2.149 1.790", "P 2.688 -1.237 0.965", "O 3.560 -0.697 -0.251", "O 2.148 0.020 1.714", "O 1.442 -1.978 0.337", "O -0.648 -3.204 1.673", "O -0.070 -0.443 -1.029", "O 1.889 0.996 -1.602", "H -3.090 -0.816 -2.003", "H -1.709 -2.194 0.943", "H -0.547 0.862 2.510", "H -3.195 -1.649 0.885", "H -4.050 1.068 1.559", "H 3.066 -0.061 -0.828", "H 1.114 0.256 1.654", "H -2.668 0.549 -2.618", "H -0.620 -3.050 2.630", "H 0.811 -1.383 -0.230", "H -0.341 -0.914 -1.831", "H -1.669 3.159 -0.779", "H 0.202 -2.848 1.330", "H 1.014 0.439 -1.392"], "intermediate 5": ["O -0.001 -1.537 0.214", "Hf -0.447 0.256 -1.065", "O -1.316 1.559 -2.286", "O -0.816 -1.387 -2.586", "O -0.045 1.369 0.521", "Si 0.275 2.015 1.970", "F 0.800 3.554 2.127", "F -1.332 2.610 2.174", "F 0.069 1.128 3.329", "O 1.484 0.343 -1.751", "O 2.063 -1.015 1.750", "P 2.777 0.276 1.517", "O 3.267 0.472 0.041", "O 4.123 0.249 2.363", "O 2.011 1.537 1.958", "O -0.032 -3.706 -1.470", "O -3.574 1.701 0.978", "O -2.529 -0.278 -0.378", "H 0.077 -2.413 -0.229", "H -2.987 0.470 0.126", "H -1.666 -1.407 -3.054", "H 1.783 -0.081 -2.568", "H 2.544 0.419 -0.705", "H 0.796 -1.407 0.812", "H -2.779 2.087 1.409", "H 4.656 1.062 2.321", "H -0.653 -4.439 -1.330", "H 0.790 -4.117 -1.783", "H -0.597 -2.319 -2.327", "H -3.921 2.403 0.405", "H -2.619 -1.075 0.168", "H -2.202 1.671 -2.652"], "saddle 6": ["O 0.739 -2.751 -0.075", "Hf 0.290 -0.971 1.225", "O -1.471 -2.292 1.866", "O 1.757 0.131 0.304", "O -0.669 0.627 2.002", "Si -1.774 1.770 1.998", "F -1.340 3.316 1.982", "F -3.219 1.480 1.358", "F -2.274 1.757 3.562", "O -1.122 -0.608 -0.464", "O -0.599 4.311 -0.976", "P -0.268 2.864 -0.878", "O 1.108 2.693 -0.088", "O 0.006 2.301 -2.347", "O -1.317 1.959 -0.224", "O 0.047 -1.980 -2.508", "O 1.627 0.188 -2.393", "O 1.290 -1.689 2.725", "H 0.560 -2.643 -1.052", "H -2.359 -2.064 1.543", "H 1.362 1.741 0.102", "H -0.930 -1.005 -1.344", "H -1.258 0.386 -0.556", "H 1.612 -3.166 0.020", "H 2.489 0.358 -2.802", "H 0.597 1.493 -2.396", "H -0.153 -2.443 -3.335", "H 0.693 -1.260 -2.713", "H 2.672 0.061 0.614", "H 1.788 0.119 -1.413", "H 1.679 -2.180 3.454", "H -1.566 -2.503 2.810"]}, "run_times": ["search by a learned potential (OrbMol-v2) plus a model of solvation (32 atoms): 980 s on 32 vCPUs (AMD EPYC).", "convergence of saddles, with the descents to their ends, by B3LYP-D4 in C-PCM water, in PySCF, 19 runs (32 atoms): 203 to 2,219 s each on 16 vCPUs (AMD EPYC, Intel Xeon).", "relaxation of the lowest candidates by B3LYP-D4 in C-PCM water, in PySCF, 10 runs (32 atoms): 215 to 1,701 s each on 16 vCPUs (AMD EPYC, Intel Xeon).", "search by a learned potential (OrbMol-v2) plus a model of solvation, 6 runs (12 to 32 atoms): 128 to 4,505 s each on 16 vCPUs (AMD EPYC, Intel Xeon).", "vibrations by B3LYP-D4 in C-PCM water, in PySCF, 18 runs (32 atoms): 1,390 to 2,758 s each on 32 vCPUs (AMD EPYC, Intel Xeon).", "def2-TZVPD single points in PySCF, in four functionals in SMD water, and in ωB97M-V also in C-PCM and a vacuum, 23 runs (32 atoms): 1,295 to 2,575 s each on 8 vCPUs (AMD EPYC, Intel Xeon).", "relaxed scan of a bond by B3LYP-D4 in C-PCM water, in PySCF (32 atoms): 1,016 s on 16 vCPUs (AMD EPYC).", "relaxation of the lowest candidates by B3LYP-D4 in C-PCM water, in PySCF, 3 runs (12 to 20 atoms): 146 to 427 s each on 8 vCPUs (AMD EPYC).", "vibrations by B3LYP-D4 in C-PCM water, in PySCF, 3 runs (12 to 20 atoms): 184 to 352 s each on 16 vCPUs (AMD EPYC, Intel Xeon).", "def2-TZVPD single points in PySCF, in four functionals in SMD water, and in ωB97M-V also in C-PCM and a vacuum, 6 runs (3 to 20 atoms): 18 to 464 s each on 4 vCPUs (AMD EPYC, Intel Xeon).", "search by a learned potential (OrbMol-v2) plus a model of solvation, 3 runs (3 to 9 atoms): 10 to 290 s each on 4 vCPUs (AMD EPYC).", "relaxation of the lowest candidates by B3LYP-D4 in C-PCM water, in PySCF, 3 runs (3 to 9 atoms): 16 to 189 s each on 4 vCPUs (AMD EPYC).", "vibrations by B3LYP-D4 in C-PCM water, in PySCF, 3 runs (3 to 9 atoms): 7 to 174 s each on 4 vCPUs (AMD EPYC)."]}